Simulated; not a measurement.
{"film": "amorphous InGaZnO₄", "defect": "an oxygen vacancy", "method": "Plane-wave PAW DFT in VASP 6.6.1, with the potentials In_d, Ga_d_GW, Zn, O and H, at 450 eV, in a periodic amorphous cell of about 72 metal atoms, made self-consistent at the one k-point (¼, ¼, ¼). Each run begins with a rough one in PBEsol, which in a charged cell gives a BRMIX warning, as it starts from neutral atoms. Every run is a single point at a structure that r²SCAN relaxed in our DFT code, in a cell that a learned potential had quenched. A defect's structure is a minimum from a search about one site. It needn't be the lowest there, nor its charge the stable one. The cell has one defect for about 100 O, and a uniform background cancels any charge. Its O are matched to the perfect film's by the least movement, which also names any vacant site, and a distance from the defect is from the nearest of that site and its H. r²SCAN and LAK are meta-GGAs, and HSE06 is a screened hybrid. A shift is a core electron's binding energy, as XPS sees it, less its element's mean in the perfect cell. An initial-state shift has no hole, and is that of the depth of r²SCAN's 1s level, for the metals too. A shift with the hole comes from the cost in total energy of taking an electron from one atom's O 1s, In 3d, Ga 2p or Zn 2p shell and out of the cell, while the valence electrons relax, without spin, and the atoms and the other core electrons are held. That cost less the 1s level's depth is set against its mean over eight O, or two atoms of that metal, drawn at random from the perfect cell, and the difference is added to the initial-state shift. A defect's cell is aligned with the perfect one on the levels of the half of the atoms that lie furthest from the defect. The atoms described are any hydroxyl's O, the nearest metal to any H on metal and, where electrons are trapped, the nearby metal or pair of metals whose spheres gain most s electrons in r²SCAN. Beside an H, those must also match the metals that hold the electrons in our DFT code. If that leaves no O or no metal, the most changed one is added, which is that within 4 Å whose 1s level the defect moves most, up or down. In, Ga and Zn count as bonded to O within 2.65, 2.35 and 2.5 Å, and to H within 2.45, 2.2 and 2.25, and H to O within 1.3.", "film's_making": "The film is modelled by 8 cubic, periodic and stoichiometric cells of 168 atoms, with no surface and no hydrogen of their own. A learned potential cooled each from a melt, at 10 K/ps from 1,900 to 700 K, at no pressure. r²SCAN relaxed the cells to zero pressure, though a cube keeps a shear stress of about 1 GPa, and aged them: it put a vacancy (neutral, and +2) or a proton at each O, or a hydride beside each metal atom, relaxed, undid that and relaxed again, and kept any form that was over 0.04 eV lower with no O–O or metal–metal bond. A wider search can still find lower ones. A sputtered or ALD film isn't made so, and its structure may differ.", "known_errors": "An initial-state shift can have the wrong sign beside a defect: in our first 450 or so defects, r²SCAN's hole added 0.4 to 1.0 eV at a hydroxyl, and took 0.3 to 1.0 eV from a metal with trapped electrons, 0.2 ± 0.1 from a hydride's metal and 0.1 ± 0.2 from an O beside a vacancy. Beside a charged defect that was alone, with no free carriers, the shifts would be roughly 0.2 eV higher for each positive charge and lower for each negative one, which can be 100% of them, and that isn't added. The few drawn atoms leave the zero of the shifts with a hole unsure by about 0.04 eV, or 8% of a shift of 0.5 eV. In five defects' cells, a cutoff of 600 eV or four k-points moved r²SCAN's shifts by at most 0.01 eV, or 2% of their mean size. Between gases, such shifts were within about 5% of those of PySCF with all electrons, though each metal had only two or three gases. No larger cell was tried, and no second code has repeated a film.", "lab_check": "Against hydroxyls' measured O 1s shifts in eight crystalline hydroxides and oxyhydroxides, r²SCAN's were 14% (0.16 eV) off on average, mostly too small, which passes our bar of 25%. LAK's and HSE06's were 12% off. In amorphous InGaZnO₄, ZnGa₂O₄ and ZnAl₂O₄, seven separations of O 1s from a metal's line, less the same in that metal's own oxide, were 92% (0.23 eV) off in r²SCAN, which misses that bar, though the sources themselves scatter by 0.1 to 0.3 eV. The shifts of metal–metal bonds in GaSe and InSe had the right sign and were 33% too small, but are too few for a test. No shift at a vacancy or a hydride was checked.", "series": "XPS shifts: oxygen vacancies in amorphous InGaZnO₄", "cell": {"name": "cell 2, site 148", "atoms_with_no_defect": "In24 Ga24 Zn24 O96", "side_Å": 12.93, "film's_density_g/cm³": 5.84}, "charge": "+2", "metals_about_the_vacant_site_in_the_perfect_film": "In2GaZn", "atoms_within_4_Å_of_the_defect_or_described_below,_by_their_numbers_in_this_cell,_xyz_in_Å": "the vacant site: 0.00 0.00 0.00; In 13: 0.39 -1.65 -1.57; O 142: 0.07 -2.39 0.39; Zn 64: -2.22 0.80 -0.59; In 5: -1.06 -1.17 1.88; O 146: -1.51 -0.74 -1.89; O 112: 1.01 0.26 -2.38; O 93: 2.24 1.46 0.57; Ga 24: 2.04 1.43 -1.28; O 78: -2.76 -0.33 0.90; O 126: -1.63 2.41 0.36; Zn 55: -0.79 0.67 -3.16; O 120: 1.01 2.99 -1.18; O 115: 0.41 -0.73 3.27; O 135: -1.59 2.21 -2.26; Ga 33: -0.78 3.41 -0.95; O 131: 2.35 -2.63 -1.33; O 129: 3.59 0.22 -1.46; Zn 53: 1.19 1.09 3.61; In 4: 1.62 3.52 0.95", "atoms": [{"line": "O 1s of atom 112", "is": "the most changed O within 4 Å", "neighbours_(and_how_many_O_each_metal_has)": "Ga at 1.91 Å (5 O), Zn at 2.01 Å (4 O), In at 2.17 Å (5 O), In at 2.21 Å (5 O)", "from_the_defect_Å": 2.6, "in_the_perfect_film": "Ga at 1.96 Å (5 O), Zn at 1.97 Å (4 O), In at 2.11 Å (6 O), In at 2.23 Å (6 O)", "moved_from_there_Å": 0.15, "initial-state_shift_in_r²SCAN_eV": 1.03, "of_which_the_change_from_the_perfect_film_eV": 0.68, "shift_with_the_hole_eV": {"r²SCAN": 1.11, "LAK": 1.14, "HSE06": 1.16}}, {"line": "In 3d of atom 13", "is": "the most changed metal within 4 Å", "neighbours": "O at 2.07, 2.11, 2.14, 2.17 and 2.20 Å; nearest metal Zn at 3.06 Å", "from_the_defect_Å": 2.31, "in_the_perfect_film": "O at 2.09, 2.13, 2.14, 2.23, 2.25 and 2.29 Å; nearest metal Ga at 2.98 Å", "moved_from_there_Å": 0.15, "initial-state_shift_in_r²SCAN_eV": 0.52, "of_which_the_change_from_the_perfect_film_eV": 0.51, "shift_with_the_hole_eV": {"r²SCAN": 0.5, "LAK": 0.51, "HSE06": 0.56}}], "other_atoms_within_4_Å": {"columns": "the atom (and its neighbours), its distance from the defect in Å, its initial-state shift in r²SCAN, and the change in that from the perfect film, in eV", "rows": ["O 142 (In3Zn) 2.42 0.80 0.55", "Zn 64 (5 O, was 6 O) 2.43 -0.01 0.47", "In 5 (5 O, was 6 O) 2.45 0.45 0.08", "O 146 (InZn3) 2.53 0.57 0.63", "O 93 (In2Ga, was In2GaZn) 2.73 0.22 -0.09", "Ga 24 (5 O) 2.80 0.31 -0.10", "O 78 (In2Zn2) 2.92 0.53 0.32", "O 126 (InGaZn) 2.93 -0.44 0.22", "Zn 55 (4 O) 3.32 0.27 0.35", "O 120 (In2Ga2) 3.37 0.17 -0.40", "O 115 (InGaZn2) 3.38 0.48 -0.16", "O 135 (Ga2Zn2) 3.54 0.15 0.22", "Ga 33 (5 O) 3.62 -0.42 -0.10", "O 131 (In2GaZn) 3.77 0.81 0.19", "O 129 (In2Ga2, was In3Ga2) 3.89 0.17 -0.28", "Zn 53 (4 O) 3.95 0.13 0.05", "In 4 (5 O) 3.99 -0.33 -0.15"]}, "initial-state_shifts_in_r²SCAN_of_the_cell's_95_O": {"mean_change_from_the_perfect_film_of_the_11_within_4_Å_eV": 0.17, "greatest_eV": {"here": 1.03, "at_the_same_sites_in_the_perfect_film": 0.64}, "number_over_+0.8_eV": {"here": 3, "at_the_same_sites_in_the_perfect_film": 0}}, "rough_addition_to_the_shifts_beside_the_defect_if_it_were_alone,_with_no_background_or_free_carriers,_as_a_point_charge_in_the_film's_calculated_static_permittivity_eV": 0.4, "mean_seconds_for_one_hole_on_16_vCPUs,_with_the_last_two_starting_from_r²SCAN's_orbitals": {"the start in PBEsol": 286, "r²SCAN": 378, "LAK": 412, "HSE06": 2382}, "run_times": ["r²SCAN ground state, with core levels and field gradients, in VASP, 2 runs (167 to 168 atoms): 710 to 1,333 s each on 16 vCPUs (AMD EPYC).", "single points with a core hole in r²SCAN, then LAK, then HSE06, in VASP, 2 runs (167 atoms): 2,761 to 4,157 s each on 16 vCPUs (Intel Xeon).", "LAK ground state, with core levels and field gradients, in VASP (167 atoms): 867 s on 16 vCPUs (Intel Xeon).", "HSE06 ground state, with core levels and field gradients, in VASP (167 atoms): 3,153 s on 16 vCPUs (AMD EPYC)."]}